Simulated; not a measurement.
{"formula": "ZrFe4Sn", "space_group": "F-43m", "property": "Mössbauer parameters", "of": {"nucleus": "119Sn"}, "method": {"name": "r²SCAN", "program": "dft", "known_error": "In our tests its isomer shifts missed 27 measured ones by 0.12 mm/s on average, and its splittings were typically a quarter off, and too large for tin(II)."}, "notes": ["The parameters are for atoms at rest. Velocities are for the γ ray of 23.87 keV.", "The hyperfine field rests on the calculated magnetic order, leaves out its orbital and dipolar parts, and isn't given as a value. At Sb in Pd₂MnSb it was 15% too large (Phys. Rev. C 13, OSTI 7362589).", "The isomer shift is against CaSnO₃ or SnO₂, from the density at the nucleus by a straight line that is fitted to the measured shifts of 27 sites. How well it ranks similar crystals hasn't been tested.", "The values leave out spin–orbit coupling.", "The remaining notes are on the crystal's structure and ground state.", "r²SCAN puts the magnetic metals Cr, Fe and Co too low in energy beside many of their compounds, so one that has been made can seem unstable, most of all where that element is among its competing phases.", "r²SCAN can give a metal moments that are too large, or that the real one lacks, and can choose the wrong order."], "structure": {"cell": {"a": 7.111}, "sites": [["Zr", "4a", 0, 0, 0], ["Fe", "16e", 0.6266, 0.6266, 0.6266], ["Sn", "4c", 0.25, 0.25, 0.25]], "relaxed_in": "r²SCAN", "starting_structure": "a calculated one from the Open Quantum Materials Database"}, "values": {"sites": {"Sn": {"isomer_shift_mm_per_s": 1.35, "quadrupole_splitting_mm_per_s": 0, "contact_hyperfine_field_T": null}}}, "ground_state": {"method": "r²SCAN", "program": "dft", "energy_above_hull_meV_per_atom": 65, "magnetic_order": "ferrimagnetic"}, "notes_on_the_results": {"notes": ["At Sn the calculation gives a contact hyperfine field of +49.0 T, counted as positive along the crystal's net spin moment.", "By Löwdin's projections, Sn's valence shell holds 1.40 s and 3.40 p electrons. These counts move charge from anions to cations, so they compare only between sites with like neighbours, and to about 0.03 electron. In a few test crystals an s electron was worth about +3.6 mm/s of shift, and a p electron −0.4."]}, "run_times": {"this_property": ["r²SCAN single point with electric field gradients, 2 runs (6 atoms, spin-polarised): 60 s (13×13×13 k-mesh) and 1.7 min (16×16×16 k-mesh) on 4 vCPUs (AMD EPYC).", "r²SCAN single point (6 atoms, 1,024 k-points, spin-polarised): 33 s on 4 vCPUs (AMD EPYC).", "Together these used 13 vCPU-minutes."]}}